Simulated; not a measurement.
{"formula": "Cd4TeSe3", "space_group": "Pmm2", "property": "surface energy and band edges", "of": {"face": "(0 0 1)", "terminations": ["half a plane of Cd, with TeSe at 1.60 Å beneath it as cut", "half a plane of Cd, with 2 Se at 1.49 Å beneath it as cut"]}, "method": {"name": "r²SCAN+rVV10 on a slab, with HSE06 for the band edges that are marked so", "program": "dft", "known_error": "In our tests on ten faces, ionisation energies were on average 0.4 eV off in HSE06 and 0.8 in r²SCAN, and up to 1.1 and 1.7 too low (MgO), and seven faces' affinities 0.3 and 0.4 eV off on average, and up to 0.9 and 1.2; the surface energy is untested."}, "notes": ["The cut leaves half of one plane on each side, and a face that ends in a whole plane can have very different values.", "The cut breaks 7.8 Cd–Se (2.64 to 2.65 Å) and 2.6 Cd–Te (2.80 Å) bonds per nm², for the two new faces together.", "The slab's two sides differ, so its energy and stress are their means, and any pair of numbers is in the order of the terminations.", "The slab is bare and stoichiometric. A learned potential (PET-OMat) chose its cut and starting positions, from which r²SCAN+rVV10 relaxed it, with its middle held. A reconstruction may have been missed.", "The remaining notes are on the crystal's structure and ground state.", "Without spin–orbit coupling, a narrow gap in r²SCAN+rVV10 of a compound of Sb, Te, Hg or Tl can be too wide as well as too narrow.", "With spin–orbit coupling a gap in r²SCAN+rVV10 is usually too narrow, so it needn't be nearer the real one than the gap without."], "caution": "Some of these results are doubtful; see the notes after them.", "structure": {"cell": {"a": 4.391, "b": 8.786, "c": 6.187}, "sites": [["Cd", "1a", 0, 0, 0], ["Cd", "1b", 0, 0.5, 0.038], ["Cd", "2h", 0.5, 0.2616, 0.5377], ["Te", "1c", 0.5, 0, 0.2792], ["Se", "1d", 0.5, 0.5, 0.278], ["Se", "2g", 0, 0.2585, 0.7789]], "relaxed_in": "r²SCAN+rVV10", "starting_structure": "a calculated one from the Materials Project", "slab": {"atoms": 64, "thickness_A": 24.7, "surface_cell": {"a": 8.78, "b": 8.79, "gamma": 90.0}}}, "values": {"mean_surface_energy_J_per_m2": 0.53, "ionisation_energy_eV": [5.38, 5.45], "electron_affinity_eV": [4.54, 4.61], "ionisation_energy_hse06_eV": [5.61, 5.68], "electron_affinity_hse06_eV": [4.32, 4.39], "mean_tensile_surface_stress_averaged_over_directions_N_per_m": 0.1, "outer_atoms_move_out_from_slab_middle_A": [{"Cd": -1.43}, {"Cd": -1.32}]}, "ground_state": {"method": "r²SCAN+rVV10", "program": "dft", "energy_above_hull_meV_per_atom": 8, "magnetic_order": "none"}, "notes_on_the_results": {"notes": ["Relaxing moves Cd atoms by up to 1.4 Å, so the values are of a face that has rearranged, and may no longer end as it was cut.", "The values leave out spin–orbit coupling, which takes the crystal's gap from 0.83 to 0.71 eV, and can move both band edges."]}, "run_times": {"this_property": ["The learned potential PET-OMat, first guess at the structure, which DFT may not use (8 atoms): 12 s on 4 vCPUs (AMD EPYC).", "The learned potential PET-OMat, screening and relaxations of candidate slabs, 3 runs (at most 128 atoms): from 29 s (1 face) to 3.6 min (13 faces) on 16 vCPUs, summing to 5.3 min.", "r²SCAN+rVV10 single point, 11 runs (cell with vacuum): from 19 s (16 atoms, 35 k-points) to 2.1 min (24 atoms, 35 k-points) on 16 vCPUs, summing to 11 min.", "r²SCAN+rVV10 single point, 8 runs: from 16 s (8 atoms, 140 k-points) to 73 s (24 atoms, 20 k-points, cell with vacuum) on 4 vCPUs, summing to 4.8 min.", "r²SCAN+rVV10 relaxation in a fixed cell, 2 runs (cell with vacuum): 99 s (24 atoms, 12 k-points, 4 steps) and 2.6 min (16 atoms, 24 k-points, 5 steps) on 4 vCPUs (Intel Xeon).", "r²SCAN+rVV10 relaxation in a fixed cell, 6 runs (cell with vacuum): from 29 s (16 atoms, 24 k-points, 4 steps) to 84 s (64 atoms, 9 k-points, 5 steps) on 16 vCPUs (AMD EPYC), summing to 5.6 min.", "r²SCAN+rVV10 single point with band energies, 4 runs (cell with vacuum): from 54 s (24 atoms, 35 k-points, bands at 26 k-points) to 3.1 min (64 atoms, 16 k-points, bands at 16 k-points) on 16 vCPUs (AMD EPYC), summing to 6.8 min.", "r²SCAN+rVV10 single point with band energies, 2 runs (8 atoms, bands at 1 k-point): 11 s (90 k-points) and 15 s (108 k-points) on 4 vCPUs (AMD EPYC).", "HSE06 single point with band energies (8 atoms, 90 k-points, bands at 1 k-point): 48 s on 16 vCPUs (Intel Xeon).", "HSE06 single point, 3 runs (cell with vacuum): from 3.1 min (16 atoms, 12 k-points) to 7.6 min (24 atoms, 6 k-points) on 16 vCPUs (AMD EPYC), summing to 15 min.", "HSE06 single point (48 atoms, 4 k-points, cell with vacuum): 29 min on 32 vCPUs (AMD EPYC).", "Together these used 28 vCPU-hours.", "These runs were for 4 cuts of its faces together."]}}